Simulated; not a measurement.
{"material": "amorphous SiO₂/largely crystalline HfO₂ with an oxide layer of 75% Tl and 25% Sc", "family": "dipole layers between amorphous silica and largely crystalline hafnia", "design": {"dopant": "Sc", "codopant": "Tl", "share": 75}, "added_cations_1e14_per_cm2": {"Sc": 1.81, "Tl": 5.44}, "method": "Learned potentials made this structure. NEP89 quenched the two films, and PET-MAD relaxed them, and then, with every mass set to 25 u, melted the middle of the stack at 5000 K, held it at 3200 K for 4.5 ps, cooled it to 1400 K in 9 ps and then to 100 K, and relaxed it. r²SCAN at 500 eV (PAW, Γ point, dipole correction) then relaxed it for up to 12 steps, towards 0.12 eV/Å. Atoms tagged 0 stayed where the potentials put them, and those tagged 2 moved as one body. The undoped stacks' and crystalline oxides' values were calculated beforehand in the DFT code, with the same PAW files. A threshold shift is the vacuum step of a blank, which is the same stack with a layer of HfO₂, less this stack's.", "check_against_measurements": "This method missed its check: for six elements, differences between mean shifts were 0.32 V off, where 0.25 was allowed and predicting no change gives 0.44. That supports a large change's direction, and not its size. The other quantities are unchecked. Measured with Sc alone, in other stacks: −0.05 V for a whole film of its oxide, with fixed charge taken out (Adachi et al., ECS Transactions 11(4), 157, 2007). No measured shift was compared for Tl.", "limits": "There is no silicon channel, gate metal or fixed charge, and the layer was put at the interface by hand. The potentials have no explicit long-range electrostatics. PET-MAD's energies favour large dipoles more than r²SCAN's do, so it probably exaggerates differences between layers. The slab's free faces can set its gap. The melt's height is fixed by an assumed volume for each oxide, which the added thickness mostly repeats.", "note": "This is one small glass. Its step scatters from glass to glass by 0.6 to 1.2 V, depending on the layer, so only the mean of many is a prediction. A state's shares are as the DFT code divides it among the atoms, and another division would give other shares.", "zero_of_the_shifts": "The blank only adds HfO₂ to HfO₂, which should shift nothing, yet its vacuum step lies 0.26 ± 0.05 V from that of the stack with no layer, for an unknown cause. So the zero of these shifts is unsure by about that much, and those from the blank were mostly more negative than the measured ones.", "threshold_shift_of_all_cells_V": {"mean": -1.043, "standard_error": 0.072, "cells": 125, "mean_from_the_stack_with_no_layer": -0.776}, "r2SCAN": {"vacuum_step_hafnia_less_silica_eV": -0.628, "slab_gap_eV": 3.24, "highest_filled_state_shares": {"O": 0.59, "Si": 0.02, "Hf": 0.02, "Sc": 0.0, "Tl": 0.37}, "lowest_empty_state_shares": {"O": 0.31, "Si": 0.01, "Hf": 0.04, "Sc": 0.03, "Tl": 0.61}, "threshold_shift_V": -0.348, "largest_force_left_eV_per_angstrom": 0.105, "dopants": {"Sc": {"effective_coordination_number": 4.8, "oxygen_bond_angstrom": 2.056, "share_of_its_oxygens_on_Si": 0.1, "share_of_its_oxygens_on_Hf": 0.9}, "Tl": {"effective_coordination_number": 3.26, "oxygen_bond_angstrom": 2.647, "share_of_its_oxygens_on_Si": 0.5, "share_of_its_oxygens_on_Hf": 0.5}}, "Si_O_Si_bridges": 46, "oxygens_on_one_Si": 4, "O_O_bonds": 0}, "structure_from_the_learned_potentials": {"cell_angstrom": [10.5, 10.5, 29.0], "elements": "O O O O O O Si O Si Si Si O O O O O Si Si Si O O O O O O Si Si Si O O O Si O O O O Si O O O O Si O O O O Si Si O O Si Si O O Si O O O O O Si Si Si Si O O O Si O O O Si O O Hf O O Hf O Hf O O O Hf O Hf O O O O Hf O Hf Hf Hf Hf O O O O O O Hf O O O Hf O Hf O O O O Hf O O Hf Hf O O O Hf O O Hf O Hf O O O Hf Hf O O O Hf Hf O O O O Hf O O Sc O O Tl Tl Tl Sc O Tl O Tl O Tl O", "tags": "10111001101101000101001001100010000101111001000010001111001111100101010121112212222122111221211121121122211112112222121221122112211122122111222111111111111111", "positions_angstrom": [[7.844, 2.642, 9.729], [5.072, 6.774, 6.414], [5.857, 5.497, 9.516], [7.98, 4.244, 11.693], [0.866, 8.386, 11.863], [7.881, 7.636, 6.076], [1.552, 8.604, 6.419], [5.634, 7.976, 10.511], [4.255, 5.176, 9.66], [4.148, 9.952, 6.252], [7.265, 10.462, 11.461], [3.774, 6.144, 10.849], [2.979, 3.093, 6.321], [3.54, 0.717, 14.282], [3.766, 5.393, 8.143], [9.77, 1.144, 8.508], [4.413, 2.364, 6.552], [4.649, 8.862, 11.429], [8.202, 1.289, 8.912], [3.694, 3.729, 10.076], [1.189, 4.68, 7.903], [5.832, 3.13, 6.244], [1.7, 0.339, 12.305], [2.469, 7.542, 7.284], [9.342, 5.638, 5.355], [0.836, 6.791, 11.544], [1.679, 9.643, 11.22], [9.357, 4.074, 5.802], [6.7, 7.83, 8.268], [0.802, 9.751, 7.282], [1.054, 6.536, 9.931], [0.252, 5.694, 8.764], [4.373, 0.968, 5.704], [9.897, 6.681, 7.763], [2.63, 5.498, 5.82], [7.922, 6.65, 10.405], [3.447, 0.871, 8.706], [5.649, 10.117, 11.787], [0.77, 9.974, 9.926], [5.666, 2.879, 11.395], [9.905, 6.105, 11.957], [7.42, 2.819, 6.524], [1.883, 1.278, 8.522], [4.297, 5.398, 13.527], [0.444, 3.66, 5.714], [4.423, 2.023, 8.141], [1.805, 4.212, 6.446], [0.62, 0.262, 8.522], [1.307, 2.162, 14.26], [3.784, 10.035, 7.844], [9.432, 7.019, 6.223], [6.34, 7.835, 6.69], [3.195, 9.207, 10.771], [9.692, 4.83, 9.666], [6.533, 6.975, 9.635], [1.966, 6.242, 12.572], [8.34, 2.939, 5.116], [7.462, 1.465, 7.458], [4.211, 7.908, 12.697], [3.834, 1.094, 10.283], [4.112, 2.511, 11.042], [8.843, 5.404, 10.918], [3.619, 6.331, 12.473], [3.541, 6.37, 6.869], [8.438, 3.956, 7.2], [7.566, 0.092, 9.825], [2.795, 9.296, 5.546], [7.279, 2.837, 11.229], [5.598, 9.187, 6.126], [8.192, 9.388, 12.151], [0.24, 7.899, 5.68], [2.427, 1.396, 13.374], [7.852, 3.029, 21.866], [1.245, 1.27, 19.99], [2.399, 6.477, 19.713], [6.26, 6.529, 18.169], [7.852, 10.03, 21.866], [4.013, 1.275, 22.363], [8.977, 9.942, 18.234], [1.348, 6.524, 23.458], [7.896, 1.277, 23.823], [10.38, 6.526, 22.064], [10.379, 3.026, 22.066], [7.64, 3.077, 19.725], [2.643, 4.775, 23.834], [1.348, 3.024, 23.458], [3.802, 3.051, 18.151], [10.492, 4.576, 16.333], [8.993, 1.191, 20.199], [7.895, 4.776, 23.821], [6.603, 3.024, 23.453], [1.276, 8.256, 20.096], [9.266, 4.775, 22.35], [10.219, 4.883, 18.322], [2.429, 2.937, 19.636], [7.599, 9.936, 19.796], [0.202, 1.274, 23.879], [9.454, 1.242, 16.435], [6.431, 8.23, 20.148], [5.456, 1.274, 23.884], [3.779, 1.303, 20.152], [1.004, 6.677, 18.109], [1.349, 10.024, 23.459], [0.202, 4.776, 23.88], [2.602, 6.528, 21.877], [6.527, 1.189, 19.681], [7.608, 6.487, 19.782], [9.015, 4.875, 20.171], [5.097, 1.459, 18.26], [10.378, 10.024, 22.067], [5.992, 1.039, 16.484], [1.263, 4.66, 19.609], [5.126, 10.024, 22.071], [6.602, 6.523, 23.452], [2.643, 1.278, 23.835], [5.455, 8.273, 23.884], [10.385, 8.282, 18.691], [9.266, 1.275, 22.351], [1.167, 2.509, 17.77], [2.601, 3.029, 21.875], [7.853, 6.528, 21.866], [5.056, 8.211, 18.636], [6.551, 9.517, 18.005], [2.643, 8.277, 23.832], [4.015, 8.274, 22.361], [9.015, 8.273, 20.219], [7.72, 0.017, 16.582], [5.456, 4.774, 23.884], [7.895, 8.276, 23.82], [8.996, 6.6, 18.203], [2.466, 10.064, 19.726], [10.264, 1.192, 18.541], [0.201, 8.273, 23.88], [5.127, 3.024, 22.071], [3.755, 6.576, 18.235], [6.603, 10.023, 23.453], [9.266, 8.274, 22.35], [7.827, 9.135, 15.299], [6.308, 3.208, 18.191], [3.754, 8.278, 20.214], [5.127, 6.524, 22.069], [4.013, 4.774, 22.362], [2.601, 10.03, 21.876], [3.705, 4.767, 20.22], [5.067, 4.791, 18.682], [3.946, 10.033, 18.262], [3.234, 2.492, 12.398], [2.028, 6.063, 15.667], [7.638, 6.386, 16.104], [4.419, 9.466, 15.382], [0.356, 2.657, 15.934], [9.17, 3.071, 18.409], [9.859, 9.936, 13.85], [6.497, 4.807, 20.11], [7.186, 7.527, 13.207], [7.641, 1.474, 12.059], [5.022, 3.256, 14.493], [1.001, 9.946, 18.212]]}, "structure_after_r2SCAN": {"cell_angstrom": [10.5, 10.5, 29.0], "elements": "O O O O O O Si O Si Si Si O O O O O Si Si Si O O O O O O Si Si Si O O O Si O O O O Si O O O O Si O O O O Si Si O O Si Si O O Si O O O O O Si Si Si Si O O O Si O O O Si O O Hf O O Hf O Hf O O O Hf O Hf O O O O Hf O Hf Hf Hf Hf O O O O O O Hf O O O Hf O Hf O O O O Hf O O Hf Hf O O O Hf O O Hf O Hf O O O Hf Hf O O O Hf Hf O O O O Hf O O Sc O O Tl Tl Tl Sc O Tl O Tl O Tl O", "tags": "10111001101101000101001001100010000101111001000010001111001111100101010121112212222122111221211121121122211112112222121221122112211122122111222111111111111111", "positions_angstrom": [[7.827, 2.635, 9.724], [5.072, 6.774, 6.414], [5.881, 5.474, 9.49], [7.997, 4.221, 11.688], [0.925, 8.32, 11.818], [7.881, 7.636, 6.076], [1.552, 8.604, 6.419], [5.673, 7.932, 10.516], [4.279, 5.163, 9.647], [4.148, 9.952, 6.252], [7.297, 10.429, 11.483], [3.786, 6.139, 10.815], [2.979, 3.093, 6.321], [3.65, 0.703, 14.216], [3.766, 5.393, 8.143], [9.77, 1.144, 8.508], [4.413, 2.364, 6.552], [4.68, 8.818, 11.416], [8.202, 1.289, 8.912], [3.722, 3.715, 10.06], [1.189, 4.68, 7.903], [5.832, 3.13, 6.244], [1.774, 0.244, 12.28], [2.469, 7.542, 7.284], [9.342, 5.638, 5.355], [0.878, 6.724, 11.532], [1.729, 9.578, 11.175], [9.357, 4.074, 5.802], [6.7, 7.83, 8.268], [0.802, 9.751, 7.282], [1.081, 6.505, 9.916], [0.252, 5.694, 8.764], [4.373, 0.968, 5.704], [9.897, 6.681, 7.763], [2.63, 5.498, 5.82], [7.963, 6.621, 10.368], [3.447, 0.871, 8.706], [5.67, 10.083, 11.765], [0.797, 9.952, 9.909], [5.67, 2.857, 11.406], [9.94, 6.058, 11.944], [7.42, 2.819, 6.524], [1.883, 1.278, 8.522], [4.377, 5.294, 13.428], [0.444, 3.66, 5.714], [4.423, 2.023, 8.141], [1.805, 4.212, 6.446], [0.62, 0.262, 8.522], [1.311, 1.997, 14.21], [3.784, 10.035, 7.844], [9.432, 7.019, 6.223], [6.34, 7.835, 6.69], [3.242, 9.157, 10.71], [9.706, 4.805, 9.651], [6.564, 6.95, 9.628], [2.002, 6.159, 12.554], [8.34, 2.939, 5.116], [7.462, 1.465, 7.458], [4.21, 7.862, 12.671], [3.847, 1.083, 10.274], [4.118, 2.501, 11.037], [8.863, 5.375, 10.908], [3.656, 6.275, 12.447], [3.541, 6.37, 6.869], [8.438, 3.956, 7.2], [7.611, 0.081, 9.842], [2.795, 9.296, 5.546], [7.284, 2.815, 11.236], [5.598, 9.187, 6.126], [8.195, 9.362, 12.216], [0.24, 7.899, 5.68], [2.476, 1.317, 13.332], [7.979, 2.459, 21.781], [1.376, 0.721, 19.88], [2.534, 5.92, 19.636], [6.395, 5.962, 18.072], [7.978, 9.46, 21.782], [4.14, 0.705, 22.278], [9.103, 9.401, 18.146], [1.475, 5.954, 23.373], [8.022, 0.707, 23.738], [10.507, 5.956, 21.979], [10.506, 2.456, 21.981], [7.75, 2.506, 19.651], [2.769, 4.205, 23.749], [1.475, 2.454, 23.374], [3.907, 2.49, 18.068], [10.414, 4.134, 16.288], [9.127, 0.619, 20.112], [8.022, 4.206, 23.736], [6.729, 2.453, 23.368], [1.396, 7.708, 20.013], [9.392, 4.205, 22.266], [10.333, 4.323, 18.311], [2.549, 2.399, 19.565], [7.728, 9.364, 19.719], [0.329, 0.704, 23.794], [9.518, 0.719, 16.346], [6.548, 7.66, 20.072], [5.582, 0.704, 23.799], [3.906, 0.745, 20.06], [1.128, 6.108, 18.051], [1.475, 9.453, 23.374], [0.328, 4.206, 23.795], [2.728, 5.958, 21.792], [6.657, 0.618, 19.594], [7.72, 5.927, 19.699], [9.136, 4.311, 20.09], [5.205, 0.91, 18.205], [10.505, 9.454, 21.983], [6.052, 0.474, 16.399], [1.39, 4.113, 19.583], [5.253, 9.454, 21.986], [6.729, 5.953, 23.367], [2.77, 0.708, 23.75], [5.582, 7.703, 23.799], [10.511, 7.727, 18.617], [9.392, 0.705, 22.266], [1.218, 2.077, 17.699], [2.727, 2.459, 21.791], [7.98, 5.958, 21.781], [5.19, 7.639, 18.555], [6.671, 8.947, 17.93], [2.77, 7.707, 23.748], [4.141, 7.704, 22.276], [9.14, 7.719, 20.131], [7.81, -0.508, 16.53], [5.582, 4.204, 23.799], [8.021, 7.706, 23.736], [9.117, 6.045, 18.137], [2.591, 9.5, 19.637], [10.389, 0.64, 18.464], [0.328, 7.703, 23.796], [5.253, 2.454, 21.986], [3.874, 6.011, 18.137], [6.729, 9.453, 23.368], [9.393, 7.704, 22.266], [7.964, 8.663, 15.22], [6.423, 2.636, 18.111], [3.879, 7.704, 20.121], [5.254, 5.953, 21.984], [4.14, 4.204, 22.278], [2.727, 9.46, 21.792], [3.837, 4.208, 20.131], [5.196, 4.232, 18.59], [4.067, 9.462, 18.182], [3.217, 2.471, 12.374], [2.135, 5.498, 15.67], [7.888, 5.647, 15.996], [4.328, 9.276, 15.295], [0.307, 2.248, 15.898], [9.26, 2.509, 18.333], [10.005, 9.641, 13.887], [6.62, 4.243, 20.022], [7.195, 7.388, 13.257], [7.65, 1.458, 12.063], [5.09, 3.06, 14.432], [1.127, 9.394, 18.12]]}, "run_times": ["melt and quench of 2 cells with the learned potential PET-MAD, 64 runs (158 atoms): 2,250 to 5,019 s each on 4 vCPUs (AMD EPYC, Intel Xeon).", "r²SCAN relaxation, 125 runs (158 atoms): 89 to 966 s each on 16 vCPUs (AMD EPYC, Intel Xeon).", "HSE06 single point, 4 runs (158 atoms): 521 to 695 s each on 16 vCPUs (AMD EPYC, Intel Xeon)."]}